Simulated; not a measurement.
{"formula": "TaTcS4", "space_group": "Pm", "property": "refractive index and optical absorption", "method": {"name": "r²SCAN+rVV10 by independent particles, moved to HSE06's gap, without excitons, local fields, phonons or spin–orbit coupling", "program": "dft", "known_error": "In our tests on 54 crystals with direct gaps over 1.2 eV, it missed the refractive index measured below the gap by 3% on average, while Abbe numbers were about a quarter too high, and absorption near the edge was often only half the measured."}, "notes": ["Local fields would lower the index and the absorption most for light polarised perpendicular to its layers. In our tests on four layered semiconductors, that index less the one within the layers was 0.2 to 0.6 too high, so a large birefringence may be half the real one, and a small one many times too small or of the wrong sign.", "Coordinates of k are in the reciprocal axes of the conventional cell."], "caution": "Some of these results are doubtful; see the notes after them.", "values": {"refractive_index_at_long_wavelengths": 3.4, "electronic_permittivity": 11.7, "refractive_index_at_589_nm": 4.12, "refractive_index_at_589_nm_by_polarisation": {"nearly perpendicular to the ab plane": 3.14, "at 5° from a": 4.18, "along b": 5.03}, "birefringence_at_long_wavelengths": 0.802, "birefringence_at_589_nm": 1.886, "abbe_number": null, "onset_of_direct_absorption_at_1_per_μm_eV": 1.87, "onset_above_band_gap_eV": 0.9, "onset_of_direct_absorption_at_10_per_μm_eV": 1.98, "direct_absorption_at_589_nm_per_μm": 32, "efficiency_of_an_ideal_solar_cell_0.5_μm_thick_by_direct_absorption_percent": 10.8}, "structure": {"cell": {"a": 5.545, "b": 3.21, "c": 6.467, "beta": 107.08}, "sites": [["Ta", "1a", 0, 0, 0], ["Tc", "1b", 0.5003, 0.5, 0.0002], ["S", "1a", 0.2526, 0, 0.7517], ["S", "1a", 0.4223, 0, 0.248], ["S", "1b", 0.7373, 0.5, 0.7457], ["S", "1b", 0.9119, 0.5, 0.2553]], "relaxed_in": "r²SCAN+rVV10", "starting_structure": "a guess, made by putting other elements into another crystal's structure, and relaxing or resizing it with learned potentials"}, "ground_state": {"method": "r²SCAN+rVV10", "program": "dft", "energy_above_hull_meV_per_atom": 0, "magnetic_order": "none"}, "notes_on_the_results": {"notes": ["Every transition is moved up by 0.52 eV, which makes the least direct gap 1.81 eV, as in HSE06. The band gap in HSE06 is 0.96 eV, and without phonons nothing is absorbed between the two.", "The transition across r²SCAN+rVV10's least direct gap, at the zone-boundary point k = (0, 0, 0.5), is weak: its Kane energy 2|p|²/m is 0.05 eV, as a mean over polarisations. The first transition at that point whose mean Kane energy is 1 eV or more lies 0.87 eV higher.", "Some polarisation reaches 1 per μm at 1.85 eV, and at 2.00 eV all of them do, a spread of 0.15 eV. The first polarisation lies at 7° from a and the last perpendicular to the ab plane, 83° apart.", "Up to 9 eV, the mean ε₂, smoothed by 0.1 eV, has peaks of 11 at 2.1 eV, 12 at 3.1 eV, 14 at 4.1 eV and 11 at 6.2 eV.", "Light of 589 nm lies above the direct gap, so the index there is the real part of a complex one, which we haven't tested and which can change fast with the wavelength. The mean index doesn't rise from 656 nm to 486, where it is 4.46 and 3.32, so it has no Abbe number.", "The mean indices, the absorption, its onsets and the efficiency are from n and k averaged over the three principal polarisations, whose permittivities are the eigenvalues of the complex tensor. The electronic permittivity is the mean of those eigenvalues in the static limit, and so needn't be the mean index squared. At 589 nm the three polarisations have indices of 3.14, 4.19 and 5.03, and coefficients 4πk/λ of 1.9, 45 and 50 per μm. The onsets that are given for single polarisations are for linear ones, which needn't be these. Where the polarisations differ much, a real film or powder can be far from their mean, depending on its grains' size and orientation.", "Sunlight (AM1.5G) offers 50.2 mA/cm² above the band gap of 0.96 eV, of which a film 500 nm thick on a mirror, with no reflection at its front, absorbs 18.1 by direct transitions. With only the radiative loss of a perfect absorber with that gap, a film's efficiency would be 10.8%. With so indirect a gap a real film also absorbs with a phonon's help, as silicon does, and could be far more efficient.", "Spin–orbit coupling, which is left out, narrows the least direct gap by 0.17 eV, and may move the onsets by as much.", "The onsets share the error of HSE06's gap. In our tests on 27 semiconductors to which it gave under 1 eV, HSE06 missed the measured gap by 0.2 eV on average.", "The remaining notes are on the crystal's structure and ground state.", "In r²SCAN+rVV10, a gap as narrow as this crystal's is often half the real one, or less."]}, "run_times": {"this_property": ["HSE06 single point with band energies (6 atoms, 150 k-points, bands at 8 k-points): 11 s on 16 vCPUs (AMD EPYC).", "HSE06 single point (6 atoms, 150 k-points): 14 s on 16 vCPUs (AMD EPYC).", "r²SCAN+rVV10 single point with independent-particle optics (6 atoms, 280 k-points, 140-point k-mesh for the optics, 59 bands, k·p interpolation between the k-points): 67 s on 4 vCPUs (Intel Xeon).", "r²SCAN+rVV10 single point with independent-particle optics (6 atoms, 280 k-points, 1 k-point for the optics, 19 empty bands): 63 s on 4 vCPUs (Intel Xeon).", "Together these used 15 vCPU-minutes."]}}